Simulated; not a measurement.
{"formula": "ZnFeTi(PO4)3", "space_group": "R3c", "property": "relaxed structure and formation energy", "method": {"name": "r²SCAN+U (U = 2.5 eV on Fe and 1.4 eV on Ti)", "program": "dft", "known_error": "On oxides and halides with a U in our tests, it missed measured formation enthalpies by 0.03 eV per atom and volumes by 1% on average. Its competing phases and elements may have used any of our builds. Put on one zero, their energies agreed within 0.13 meV per atom in nine of ten, but about one magnetic run in fifty ended in another state."}, "notes": ["A learned potential took the relaxation's first steps, and DFT finished it. No distortion of lower symmetry was looked for, except any that an order of spins or orbitals brings, so the crystal may be unstable against one.", "The hull is built from a list of measured and predicted phases of these elements, in the same method. Most of those were relaxed by a learned potential and then loosely by DFT, which in a few left the potential's cell as it was.", "The energies of the metals with a U, and of O₂, F₂ and Cl₂, each have a shift that is fitted to measured formation enthalpies.", "A label such as O1 counts that element's sites, in the structure's order.", "The formation energy is relative to hcp Zn, Fe's fitted energy, Ti's fitted energy, black P (measured enthalpies usually start from red P or else from white P, which lies higher) and O₂'s fitted energy.", "Our list of phases has no other structure of this formula, so none was compared.", "The relaxed crystal is itself among the listed phases, one from the Materials Project.", "In our tests on oxides, the gap in r²SCAN with a U missed measured ones by 0.5 eV on average, and was about as often too wide as too narrow.", "r²SCAN+U can choose the wrong magnetic order, or give one to a crystal that really has none."], "structure": {"cell": {"a": 8.553, "c": 20.529}, "sites": [["Zn", "6a", 0, 0, -0.0002], ["Fe", "6a", 0, 0, 0.1417], ["Ti", "6a", 0, 0, 0.3533], ["P", "18b", 0.0386, 0.3708, 0.4131], ["O", "18b", 0.0029, 0.1912, 0.8076], ["O", "18b", 0.0179, 0.1811, 0.4222], ["O", "18b", 0.1437, 0.4635, 0.3527], ["O", "18b", 0.1664, 0.4828, 0.7396]], "relaxed_in": "r²SCAN+U (U = 2.5 eV on Fe and 1.4 eV on Ti)", "before_relaxation": {"source": "a calculated one from the Materials Project", "space_group": "R3c", "cell": {"a": 8.542, "c": 20.479}, "sites": [["Zn", "6a", 0, 0, 0], ["Fe", "6a", 0, 0, 0.1419], ["Ti", "6a", 0, 0, 0.3536], ["P", "18b", 0.0385, 0.3709, 0.4131], ["O", "18b", 0.0039, 0.1916, 0.8075], ["O", "18b", 0.0191, 0.182, 0.4223], ["O", "18b", 0.1441, 0.4645, 0.3528], ["O", "18b", 0.1657, 0.4829, 0.7396]]}}, "values": {"formation_energy_eV_per_atom": -2.467, "energy_above_hull_meV_per_atom": 9, "band_gap_eV": 3.0, "gap_is_direct": true, "least_direct_gap_eV": 3.0, "density_g_per_cm3": 3.48, "volume_Å3_per_atom": 12.04, "magnetic_order": "antiferromagnetic", "kind_of_order_is_decided_in_this_method": true, "net_moment_μB_per_formula_unit": 0.0, "dimensions_of_bonding": 3, "is_polar": true, "nearest_neighbours_Å": {"P–O": 1.5, "Ti–O": 1.88, "Fe–O": 1.91, "Zn–O": 2.13}, "neighbours": {"Zn": "6 O (3 at 2.13 and 3 at 2.17 Å)", "Fe": "6 O (3 at 1.91 and 3 at 2.06 Å) [FeO₆ octahedron, angles 78 to 99°]", "Ti": "6 O (3 at 1.88 and 3 at 2.05 Å) [TiO₆ octahedron, angles 77 to 97°]", "P": "4 O (1 at 1.50, 1 at 1.53 and 2 at 1.55 Å)", "O1": "1 P at 1.55 Å and 1 Ti at 1.88 Å (P–O–Ti 156°)", "O2": "1 P at 1.55 Å, 1 Ti at 2.05 Å and 1 Zn at 2.17 Å", "O3": "1 P at 1.50 Å and 1 Fe at 1.91 Å (P–O–Fe 152°)", "O4": "1 P at 1.53 Å, 1 Fe at 2.06 Å and 1 Zn at 2.13 Å"}, "shortest_distances_of_other_pairs_Å": {"Zn–Fe": 2.91, "Zn–Ti": 3.01}, "lowest_mixture_of_other_formulas": [{"formula": "FePO4", "space_group": "P-1", "share_of_atoms": 0.333, "formation_energy_eV_per_atom": -2.197, "structure_is_from": "the Materials Project"}, {"formula": "Ti2O(PO4)2", "space_group": "C2/m", "share_of_atoms": 0.241, "formation_energy_eV_per_atom": -2.893, "structure_is_by_analogy": true}, {"formula": "Zn3(PO4)2", "space_group": "C2/c", "share_of_atoms": 0.241, "formation_energy_eV_per_atom": -2.224, "structure_is_from": "the Materials Project"}, {"formula": "TiP2O7", "space_group": "P2_1/c", "share_of_atoms": 0.185, "formation_energy_eV_per_atom": -2.761, "structure_is_by_analogy": true}], "energy_above_that_mixture_meV_per_atom": 9}, "notes_on_the_results": {"notes": ["Through its 6 O, Zn shares faces with 1 Fe and 1 Ti, and corners with 6 P. Through its 6 O, Fe shares a face with 1 Zn, and corners with 6 P. Through its 6 O, Ti shares a face with 1 Zn, and corners with 6 P. Through its 4 O, P shares corners with 2 Zn, 2 Fe and 2 Ti.", "The FePO₄ in the mixture lies 17 meV per atom below a measured form, which is in space group P3_121 (COD 1518115).", "Occupations of the d shells' natural orbitals, out of 1 for each spin, with U = 2.5 eV on Fe and 1.4 eV on Ti: Fe, majority 1.00, 0.99 × 4 and minority 0.21 × 2, 0.10 × 2, 0.07; Ti, 0.27 × 2, 0.17 × 2, 0.14 in both spins.", "The band gap is direct, at Γ."]}, "run_times": {"relaxation_and_ground_state": ["The learned potential PET-OMat, first guess at the structure, which DFT may not use (36 atoms): 10 s on 4 vCPUs (Intel Xeon).", "r²SCAN+U single point, 3 runs (36 atoms, 3×3×3 k-mesh, spin-polarised): from 36 s (light settings) to 48 s on 4 vCPUs (AMD EPYC), summing to 2.0 min.", "r²SCAN+U single point, 7 runs (spin-polarised): from 16 s (36 atoms, 3×3×3 k-mesh, light settings) to 49 s (72 atoms, 16 k-points, light settings) on 16 vCPUs (AMD EPYC), summing to 4.0 min.", "r²SCAN+U relaxation (36 atoms, 3×3×3 k-mesh, spin-polarised, 8 steps): 25 s on 16 vCPUs (AMD EPYC).", "r²SCAN+U single point (36 atoms, 3×3×3 k-mesh, light settings): 60 s on 4 vCPUs (AMD EPYC).", "r²SCAN+U single point with band energies, 2 runs (36 atoms, 108 k-points, spin-polarised): 55 s (bands at 3 k-points) and 70 s (bands at 43 k-points) on 16 vCPUs (AMD EPYC).", "Together these used 2.0 vCPU-hours."]}}